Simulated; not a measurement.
{"series": "Ions by the loss of NMe2 from Si(NMe2)ₙ(OH), in the gas", "what_changes": "the number of NMe2 ligands, n", "about": "These values are gathered from the members' own records, and the series may have further members that aren't given here. A pair of members is compared in the methods that have both. The methods disagree on it if two put it in opposite orders, each by more than any stated margin, and it's otherwise too close to tell if one is within that margin. Signs are counted likewise. A percentage is null where the mean size is within the margin. Agreement between methods doesn't show that they're right.", "quantities": [{"quantity": "the threshold at 0 K of dissociative attachment, with the electron on what is lost, in eV", "methods_and_checks": ["A threshold is the least energy that an electron has to bring for the parts at rest, with no barrier or resonance calculated, and a negative one means that the step gives out energy. Single points in PySCF, in a triple-zeta basis with diffuse functions (quadruple zeta for CCSD(T)), on ωB97X-D3(BJ) structures, with a shared spin–orbit shift and, unless the value is vertical, zero-point energy. A member may never have been made. Each ion has the lowest form that any start reached. Other isomers weren't searched for, and may lie lower. Thresholds of attachment aren't checked against measurements."], "members": [{"member": "e⁻ + Si(NMe2)(OH) → Si(OH) + NMe2⁻", "ωB97M-V": 3.58, "PBE0-D3(BJ)": 3.46, "r²SCAN-D4": 3.38, "B2GP-PLYP-D3(BJ)": 3.55, "CCSD(T)": 3.55}, {"member": "e⁻ + Si(NMe2)2(OH) → Si(NMe2)(OH) + NMe2⁻", "ωB97M-V": 1.24, "PBE0-D3(BJ)": 1.51, "r²SCAN-D4": 1.5, "B2GP-PLYP-D3(BJ)": 1.42, "CCSD(T)": 1.37}, {"member": "e⁻ + Si(NMe2)3(OH) → Si(NMe2)2(OH) + NMe2⁻", "ωB97M-V": 3.89, "PBE0-D3(BJ)": 3.64, "r²SCAN-D4": 3.47, "B2GP-PLYP-D3(BJ)": 3.78}], "agreement": {"margin": 0.05, "all methods": {"on_each_member's_sign": {"agree": 3, "disagree": 0}, "on_each_pair's_order": {"agree": 3, "disagree": 0}}, "PBE0-D3(BJ) against ωB97M-V": {"on_each_member's_sign": {"agree": 3, "disagree": 0}, "on_each_pair's_order": {"agree": 3, "disagree": 0}, "mean_difference": -0.0333, "mean_absolute_difference_as_percent_of_the_mean_size": 7.3, "mean_absolute_difference_in_changes_between_members_as_percent_of_their_mean_size": 19.6}, "r²SCAN-D4 against ωB97M-V": {"on_each_member's_sign": {"agree": 3, "disagree": 0}, "on_each_pair's_order": {"agree": 3, "disagree": 0}, "mean_difference": -0.12, "mean_absolute_difference_as_percent_of_the_mean_size": 10.1, "mean_absolute_difference_in_changes_between_members_as_percent_of_their_mean_size": 25.7}, "B2GP-PLYP-D3(BJ) against ωB97M-V": {"on_each_member's_sign": {"agree": 3, "disagree": 0}, "on_each_pair's_order": {"agree": 3, "disagree": 0}, "mean_difference": 0.0133, "mean_absolute_difference_as_percent_of_the_mean_size": 3.7, "mean_absolute_difference_in_changes_between_members_as_percent_of_their_mean_size": 10.9}, "CCSD(T) against ωB97M-V": {"on_each_member's_sign": {"agree": 2, "disagree": 0}, "on_each_pair's_order": {"agree": 1, "disagree": 0}, "mean_difference": 0.05, "mean_absolute_difference_as_percent_of_the_mean_size": 3.3, "mean_absolute_difference_in_changes_between_members_as_percent_of_their_mean_size": 6.8}}}, {"quantity": "the threshold at 0 K of dissociative ionisation, in eV", "methods_and_checks": ["A threshold is the least energy that an electron has to bring for the parts at rest, with no barrier or resonance calculated, and a negative one means that the step gives out energy. Single points in PySCF, in a triple-zeta basis with diffuse functions (quadruple zeta for CCSD(T)), on ωB97X-D3(BJ) structures, with a shared spin–orbit shift and, unless the value is vertical, zero-point energy. A member may never have been made. Each ion has the lowest form that any start reached. Other isomers weren't searched for, and may lie lower. The check that follows covers only the members that are marked as within it. On 16 measured thresholds of dissociative ionisation (of halomethanes, three hydrides and three carbonyls), ωB97M-V is off by a mean of 0.25 eV (2.1%), which passes the limit of 3% that was set beforehand, as do its trends."], "members": [{"member": "e⁻ + Si(NMe2)(OH) → Si(OH)⁺ + NMe2 + 2 e⁻", "ωB97M-V": 10.47, "PBE0-D3(BJ)": 10.63, "r²SCAN-D4": 10.59, "B2GP-PLYP-D3(BJ)": 10.6, "CCSD(T)": 10.69}, {"member": "e⁻ + Si(NMe2)2(OH) → Si(NMe2)(OH)⁺ + NMe2 + 2 e⁻", "ωB97M-V": 10.02, "PBE0-D3(BJ)": 10.02, "r²SCAN-D4": 9.89, "B2GP-PLYP-D3(BJ)": 10.03, "CCSD(T)": 10.17}, {"member": "e⁻ + Si(NMe2)3(OH) → Si(NMe2)2(OH)⁺ + NMe2 + 2 e⁻", "ωB97M-V": 9.64, "PBE0-D3(BJ)": 9.53, "r²SCAN-D4": 9.4, "B2GP-PLYP-D3(BJ)": 9.58}], "agreement": {"margin": 0.05, "all methods": {"on_each_member's_sign": {"agree": 3, "disagree": 0}, "on_each_pair's_order": {"agree": 3, "disagree": 0}}, "PBE0-D3(BJ) against ωB97M-V": {"on_each_member's_sign": {"agree": 3, "disagree": 0}, "on_each_pair's_order": {"agree": 3, "disagree": 0}, "mean_difference": 0.0167, "mean_absolute_difference_as_percent_of_the_mean_size": 0.9, "mean_absolute_difference_in_changes_between_members_as_percent_of_their_mean_size": 32.5}, "r²SCAN-D4 against ωB97M-V": {"on_each_member's_sign": {"agree": 3, "disagree": 0}, "on_each_pair's_order": {"agree": 3, "disagree": 0}, "mean_difference": -0.0833, "mean_absolute_difference_as_percent_of_the_mean_size": 1.6, "mean_absolute_difference_in_changes_between_members_as_percent_of_their_mean_size": 43.4}, "B2GP-PLYP-D3(BJ) against ωB97M-V": {"on_each_member's_sign": {"agree": 3, "disagree": 0}, "on_each_pair's_order": {"agree": 3, "disagree": 0}, "mean_difference": 0.0267, "mean_absolute_difference_as_percent_of_the_mean_size": 0.7, "mean_absolute_difference_in_changes_between_members_as_percent_of_their_mean_size": 22.9}, "CCSD(T) against ωB97M-V": {"on_each_member's_sign": {"agree": 2, "disagree": 0}, "on_each_pair's_order": {"agree": 1, "disagree": 0}, "mean_difference": 0.185, "mean_absolute_difference_as_percent_of_the_mean_size": 1.8, "mean_absolute_difference_in_changes_between_members_as_percent_of_their_mean_size": 15.6}}}, {"quantity": "the threshold at 0 K of dissociative attachment, with the electron on what remains, in eV", "methods_and_checks": ["A threshold is the least energy that an electron has to bring for the parts at rest, with no barrier or resonance calculated, and a negative one means that the step gives out energy. Single points in PySCF, in a triple-zeta basis with diffuse functions (quadruple zeta for CCSD(T)), on ωB97X-D3(BJ) structures, with a shared spin–orbit shift and, unless the value is vertical, zero-point energy. A member may never have been made. Each ion has the lowest form that any start reached. Other isomers weren't searched for, and may lie lower. Thresholds of attachment aren't checked against measurements."], "members": [{"member": "e⁻ + Si(NMe2)(OH) → Si(OH)⁻ + NMe2", "ωB97M-V": 3.73, "PBE0-D3(BJ)": 3.35, "r²SCAN-D4": 3.2, "B2GP-PLYP-D3(BJ)": 3.67, "CCSD(T)": 3.65}, {"member": "e⁻ + Si(NMe2)3(OH) → Si(NMe2)2(OH)⁻ + NMe2", "ωB97M-V": 3.15, "PBE0-D3(BJ)": 3.08, "r²SCAN-D4": 2.95, "B2GP-PLYP-D3(BJ)": 3.25}], "agreement": {"margin": 0.05, "all methods": {"on_each_member's_sign": {"agree": 2, "disagree": 0}, "on_each_pair's_order": {"agree": 1, "disagree": 0}}, "PBE0-D3(BJ) against ωB97M-V": {"on_each_member's_sign": {"agree": 2, "disagree": 0}, "on_each_pair's_order": {"agree": 1, "disagree": 0}, "mean_difference": -0.225, "mean_absolute_difference_as_percent_of_the_mean_size": 6.5, "mean_absolute_difference_in_changes_between_members_as_percent_of_their_mean_size": 53.4}, "r²SCAN-D4 against ωB97M-V": {"on_each_member's_sign": {"agree": 2, "disagree": 0}, "on_each_pair's_order": {"agree": 1, "disagree": 0}, "mean_difference": -0.365, "mean_absolute_difference_as_percent_of_the_mean_size": 10.6, "mean_absolute_difference_in_changes_between_members_as_percent_of_their_mean_size": 56.9}, "B2GP-PLYP-D3(BJ) against ωB97M-V": {"on_each_member's_sign": {"agree": 2, "disagree": 0}, "on_each_pair's_order": {"agree": 1, "disagree": 0}, "mean_difference": 0.02, "mean_absolute_difference_as_percent_of_the_mean_size": 2.3, "mean_absolute_difference_in_changes_between_members_as_percent_of_their_mean_size": 27.6}}}]}